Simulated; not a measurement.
{"formula": "LaTi11O20", "space_group": "P-1", "property": "magnetic ground state among collinear orders", "method": {"name": "r²SCAN+U (U = 1.4 eV on Ti)", "program": "dft", "known_error": "On oxides and halides with a U in our tests, it told rightly whether a magnet has a net moment or is an antiferromagnet in 158 of 184, missed measured ordered moments by 0.3 μB on average, and gave an order to 10 of 11 that really have none. Its competing phases and elements may have used any of our builds. Put on one zero, their energies agreed within 0.13 meV per atom in nine of ten, but about one magnetic run in fifty ended in another state."}, "notes": ["The moments are spins alone, and a site's is that within a sphere whose radius is about 0.4 of its atom's shortest bond.", "A label such as Ti1 counts that element's sites, in the structure's order.", "A U can give moments to a compound with one d electron that really has none, as it does the metal SrVO₃, and VO₂, whose ions really pair."], "caution": "Some of these results are doubtful; see the notes after them.", "structure": {"cell": {"a": 7.12, "b": 7.764, "c": 13.318, "alpha": 89.6, "beta": 92.59, "gamma": 104.5}, "sites": [["La", "2i", 0.0493, 0.1732, 0.2281], ["Ti", "2i", 0.1343, 0.3597, 0.7137], ["Ti", "2i", 0.1727, 0.5682, 0.0723], ["Ti", "2i", 0.1912, 0.2896, 0.9215], ["Ti", "2i", 0.1859, 0.4298, 0.4842], ["Ti", "2i", 0.1885, 0.0671, 0.5691], ["Ti", "2i", 0.1909, 0.9258, 1.0005], ["Ti", "2i", 0.1925, 0.8036, 0.4119], ["Ti", "2i", 0.467, 0.5663, 0.2892], ["Ti", "2i", 0.4805, 0.7867, 0.6306], ["Ti", "2i", 0.486, 0.71, 0.871], ["Ti", "2i", 0.4947, 0.0785, 0.7933], ["O", "2i", -0.0088, 0.5971, 0.1719], ["O", "2i", -0.0049, 0.1053, 0.6752], ["O", "2i", -0.0005, 0.1693, 0.4807], ["O", "2i", -0.002, 0.6831, 0.9687], ["O", "2i", 0.0084, 0.5559, 0.4014], ["O", "2i", 0.0235, 0.0429, 0.9039], ["O", "2i", 0.316, 0.3624, 0.3716], ["O", "2i", 0.3235, 0.9488, 0.6685], ["O", "2i", 0.3222, 0.3309, 0.6027], ["O", "2i", 0.3253, 0.8827, 0.8702], ["O", "2i", 0.3268, 0.6849, 0.5198], ["O", "2i", 0.326, 0.4382, 0.1702], ["O", "2i", 0.3272, 0.5361, 0.9536], ["O", "2i", 0.3396, 0.823, 0.0984], ["O", "2i", 0.3377, 0.179, 0.0283], ["O", "2i", 0.3381, 0.2532, 0.7975], ["O", "2i", 0.3394, 0.0405, 0.4449], ["O", "2i", 0.3465, 0.7672, 0.3064], ["O", "2i", 0.3525, 0.6033, 0.7318], ["O", "2i", 0.3699, 0.1122, 0.2331]], "relaxed_in": "r²SCAN+U (U = 1.4 eV on Ti)", "starting_structure": "a guess, made by putting other elements into another crystal's structure, and relaxing or resizing it with learned potentials"}, "values": {"magnetic_order": "antiferromagnetic", "kind_of_order_is_decided_in_this_method": true, "net_moment_μB_per_formula_unit": 0.0, "site_moments_μB": {"Ti1": [0.49, -0.49], "Ti2": [0.58, -0.58], "Ti3": [0.56, -0.56], "Ti4": [0.64, -0.64], "Ti5": [0.6, -0.6], "Ti6": [0.61, -0.61], "Ti7": [0.13, -0.13], "Ti8": [0.53, -0.53], "Ti10": [0.09, -0.09], "Ti11": [0.08, -0.08], "O15": [0.03, -0.03]}, "list_of_orders": [{"order": "the ground state's order (spins opposed in all of the Ti1–Ti8 pairs at 2.74 Å, none of the Ti1–Ti3 pairs at 2.86 Å, none of the Ti2–Ti6 pairs at 2.92 Å, none of the Ti2–Ti3 pairs at 2.99 Å, none of the Ti3–Ti6 pairs at 3.01 Å, all at 3.03 Å, all of the Ti3–Ti8 pairs at 3.79 Å, all of the Ti1–Ti2 pairs at 3.79 Å and all of the Ti4–Ti8 pairs at 3.80 Å)", "energy_meV_per_magnetic_atom": -6.2}, {"order": "spins opposed in all of the Ti1–Ti8 pairs at 2.74 Å, none of the Ti1–Ti3 pairs at 2.86 Å, none of the Ti2–Ti6 pairs at 2.92 Å, all of the Ti2–Ti3 pairs at 2.99 Å, all of the Ti3–Ti6 pairs at 3.01 Å, none at 3.03 Å, all of the Ti3–Ti8 pairs at 3.79 Å, none of the Ti1–Ti2 pairs at 3.79 Å and none of the Ti4–Ti8 pairs at 3.80 Å", "energy_meV_per_magnetic_atom": -4.7}, {"order": "spins opposed in all of the Ti1–Ti8 pairs at 2.74 Å, none of the Ti1–Ti3 pairs at 2.86 Å, all of the Ti2–Ti6 pairs at 2.92 Å, none of the Ti2–Ti3 pairs at 2.99 Å, none of the Ti3–Ti6 pairs at 3.01 Å, none at 3.03 Å, all of the Ti3–Ti8 pairs at 3.79 Å, all of the Ti1–Ti2 pairs at 3.79 Å and none of the Ti4–Ti8 pairs at 3.80 Å", "energy_meV_per_magnetic_atom": -3.9}, {"order": "spins opposed in all of the Ti1–Ti8 pairs at 2.74 Å, all of the Ti1–Ti3 pairs at 2.86 Å, half of the Ti2–Ti6 pairs at 2.92 Å, half of the Ti2–Ti3 pairs at 2.99 Å, none of the Ti3–Ti6 pairs at 3.01 Å, none at 3.03 Å, none of the Ti3–Ti8 pairs at 3.79 Å, half of the Ti1–Ti2 pairs at 3.79 Å and none of the Ti4–Ti8 pairs at 3.80 Å", "energy_meV_per_magnetic_atom": 0}, {"order": "spins opposed in all of the Ti1–Ti8 pairs at 2.74 Å, all of the Ti1–Ti3 pairs at 2.86 Å, none of the Ti2–Ti6 pairs at 2.92 Å, all of the Ti2–Ti3 pairs at 2.99 Å, all of the Ti3–Ti6 pairs at 3.01 Å, none at 3.03 Å, none of the Ti3–Ti8 pairs at 3.79 Å, all of the Ti1–Ti2 pairs at 3.79 Å and all of the Ti4–Ti8 pairs at 3.80 Å", "energy_meV_per_magnetic_atom": 2.6}]}, "ground_state": {"method": "r²SCAN+U", "program": "dft", "energy_above_hull_meV_per_atom": 15}, "notes_on_the_results": {"notes": ["By their coarse meshes of k-points, the list's energies can be several meV off.", "Spins are opposed in all of the Ti1–Ti8 pairs at 2.75 Å and in none of the Ti1–Ti3 pairs at 2.85 Å. The pairs that O bridges at over 140° are Ti–O–Ti at 3.80 Å (167°) and 4.01 Å (162°), all opposed; and Ti–O–Ti at 4.15 Å (162 to 174°), half opposed.", "This is the lowest state found from 56 collinear starts. The list's distances and energies, per magnetic atom, are from rougher runs with fewer k-points, on the structure relaxed from parallel spins. With the two compared states relaxed and with the full k-points, this state lies 8.1 meV per magnetic atom below the state that parallel spins led to. Some spins of a parallel start turned over by themselves, so there is no relaxed parallel state to compare with. The list leaves out further states, from −3.8 up. The atoms that count as magnetic here are 7/11 of the Ti.", "The electrons with a U may settle in several states, and this is the lowest that a search found in this cell."]}}